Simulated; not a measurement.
{"material": "amorphous Ga₁O₁.₂₉N₀.₁₄ on monolayer MoTe₂", "family": "amorphous insulators on monolayer channels", "design": {"channel": "MoTe2", "host": "Ga", "guest": null, "share": 0.5, "nitrogen": 0.1}, "what": "one periodic stack of amorphous Ga₁O₁.₂₉N₀.₁₄ and monolayer MoTe₂, with two interfaces", "formula": "Ga70Mo12H8N10O94Te24", "method": "A stack is periodic, with one perfect trigonal prismatic sheet of 12 formula units between the two faces of a film of the insulator. The film was melted and quenched alone by the learned potential PET-MAD, with every mass set to 25 u, and four hydrogens on each face, which extra anions balance (two H₂O in an oxide). Restraints kept it within 21 Å, the anions apart, and each hydrogen on an anion near its face. That potential, with D3's dispersion, laid the sheet on the film and set the stack's height. Then r²SCAN+rVV10 relaxed its atoms for up to about eight steps at Γ, and r²SCAN at one other k-point lined up the sheet and the film's middle by the potentials at their atoms. The insulator's edges are medians over 6 cells of the glass alone, which PET-MAD quenched and r²SCAN relaxed. They are from PBE0 with 1/ε∞ of exact exchange, in one snapshot of PET-MAD's zero-point and 300 K vibrations. The sheet is cut from the 2H crystal, as r²SCAN+rVV10 relaxes that. Its edges are the free sheet's in HSE06, each moved as spin–orbit coupling moves r²SCAN's. The code is our DFT code, but for the crystal, the spin–orbit shifts and the glass's ε∞, which are VASP's.", "check_against_measurements": {"summary": "This method failed its check, against 20 barriers for holes by photoemission on MoS₂ and WS₂ of one or more layers. A change of insulator was 1.31 eV off (root mean square), where 0.5 was allowed and predicting no change gives 1.28. The values were 1.0 eV off, and the worst, one each of TiO₂ and ZnO, 2.5 eV. Three changes of channel on silica were 0.95 eV off, against 0.57. Six conduction edges by internal photoemission were from 0.4 eV too low to 1.4 eV too high. These figures are from before hydrogen was tethered to the anions in the melt. The channel's gap, which the barrier for electrons subtracts, is unchecked, as are the density, the permittivity and the bonds.", "properties": {}}, "caveats": ["The barriers rest on the dipoles of the film's faces, which the potential and the assumed amount of hydrogen set, and the standard errors leave that out. The potential feels no long-range field, and nothing keeps a film unpolarised. So a stack's barriers are for the film's middle, between faces whose own can differ by 2 eV. An insulator that is grown on a sheet may meet it quite differently, and its screening of the sheet's gap isn't included.", "A stack has a gap if r²SCAN gives it over 0.3 eV at its one k-point. The others are averaged in, and the mean is unsound if they are the majority.", "By our own rule, a cell is partly crystallised if its cations' strongest Bragg peak is over half a perfect crystal's. Glassy ones have 0.15 to 0.4 of it, and some lie between.", "The hybrid's gaps of these glasses can miss those of real films by about 2 eV either way. Silica's is 9.9 eV against a measured 8.9 (Afanas'ev and Stesmans, 2000).", "The quick quench leaves defects in some films, such as molecules of water, or silicon with under four anions."], "this_stack": {"electron_barrier_ev": -0.199, "hole_barrier_ev": 3.111, "r2scan_gap_at_one_k_point_ev": 1.192}, "mean_of_all_stacks": {"electron_barrier_ev": -0.488, "hole_barrier_ev": 3.404, "percent_with_a_gap": 93.75}, "partly_crystallised": false, "strongest_bragg_peak_of_the_cations": 0.202, "closest_pair_across_without_hydrogen": {"atoms": "Te–O", "angstrom": 2.93}, "hydrogens_on_no_anion": 0, "oxygens_with_two_or_more_hydrogens": 1, "quench_ps": 15.9, "structure_from_learned_potential": {"lattice_angstrom": [[12.271, 0.0, 0.0], [-6.135, 10.627, 0.0], [0.0, 0.0, 26.824]], "sites_fractional": [["Mo", 0.1451, 0.6395, 0.0668], ["Te", 0.8111, 0.3043, 0.9994], ["Te", 0.8119, 0.3066, 0.1329], ["Mo", 0.3098, 0.9712, 0.0661], ["Te", 0.9796, 0.639, 0.9985], ["Te", 0.9775, 0.6393, 0.1331], ["Mo", 0.1444, 0.139, 0.066], ["Te", 0.8112, 0.8074, 0.9979], ["Te", 0.81, 0.8044, 0.1334], ["Mo", 0.3118, 0.472, 0.0667], ["Te", 0.9775, 0.1386, 0.9993], ["Te", 0.9779, 0.1394, 0.133], ["Mo", 0.4771, 0.8053, 0.0677], ["Te", 0.1462, 0.4732, 0.9995], ["Te", 0.1459, 0.4729, 0.1337], ["Mo", 0.4776, 0.3042, 0.0647], ["Te", 0.1437, 0.9723, 0.999], ["Te", 0.1415, 0.9701, 0.1322], ["Mo", 0.6463, 0.6403, 0.0649], ["Te", 0.3102, 0.3055, 0.9988], ["Te", 0.3126, 0.3044, 0.1333], ["Mo", 0.8112, 0.9718, 0.0666], ["Te", 0.4772, 0.6397, 0.9997], ["Te", 0.4808, 0.6392, 0.1329], ["Mo", 0.6449, 0.1385, 0.0661], ["Te", 0.3116, 0.8052, 0.9998], ["Te", 0.3102, 0.8064, 0.1345], ["Mo", 0.8135, 0.4728, 0.0651], ["Te", 0.4776, 0.1364, 0.9986], ["Te", 0.4769, 0.1371, 0.1319], ["Mo", 0.9758, 0.8045, 0.0655], ["Te", 0.6458, 0.4721, 0.9981], ["Te", 0.6466, 0.4718, 0.13], ["Mo", 0.9789, 0.3065, 0.0662], ["Te", 0.6416, 0.9684, 0.0009], ["Te", 0.6453, 0.9732, 0.1339], ["O", 0.3846, 0.4987, 0.3313], ["Ga", 0.4065, 0.9022, 0.2866], ["O", 0.1742, 0.3667, 0.5073], ["O", 0.8344, 0.6175, 0.304], ["Ga", 0.1467, 0.1294, 0.7697], ["Ga", 0.0197, 0.1603, 0.3064], ["O", 0.9388, 0.3465, 0.3863], ["O", 0.6945, 0.9209, 0.7777], ["O", 0.0571, 0.0984, 0.2525], ["O", 0.1176, 0.2567, 0.7941], ["O", 0.5357, 0.4801, 0.6826], ["Ga", 0.2756, 0.4139, 0.2786], ["N", 0.611, 0.1899, 0.5542], ["Ga", 0.1007, 0.5131, 0.8493], ["N", 0.3325, 0.4743, 0.6531], ["Ga", 0.1884, 0.1345, 0.3985], ["O", 0.6387, 0.3186, 0.6582], ["Ga", 0.9283, 0.2342, 0.6607], ["Ga", 0.9973, 0.7349, 0.8364], ["Ga", 0.4809, 0.0612, 0.7027], ["Ga", 0.5761, 0.2217, 0.4834], ["O", 0.8236, 0.4925, 0.3969], ["O", 0.9166, 0.7965, 0.6841], ["O", 0.3361, 0.6624, 0.4877], ["O", 0.265, 0.5974, 0.8395], ["Ga", 0.3033, 0.9299, 0.5918], ["Ga", 0.3057, 0.578, 0.6075], ["O", 0.3825, 0.5414, 0.2383], ["O", 0.2032, 0.4885, 0.4063], ["O", 0.2147, 0.2152, 0.7091], ["O", 0.2209, 0.9975, 0.3908], ["O", 0.5265, 0.0383, 0.2548], ["O", 0.0461, 0.0826, 0.5432], ["O", 0.4958, 0.6908, 0.3935], ["O", 0.5519, 0.5791, 0.7777], ["Ga", 0.7893, 0.7945, 0.6462], ["O", 0.0454, 0.7383, 0.3737], ["O", 0.5719, 0.4237, 0.5791], ["Ga", 0.941, 0.8372, 0.7515], ["O", 0.4311, 0.2612, 0.5088], ["O", 0.7309, 0.6806, 0.5981], ["Ga", 0.3077, 0.0985, 0.4956], ["O", 0.655, 0.7815, 0.6848], ["O", 0.4339, 0.5703, 0.5691], ["O", 0.7943, 0.5952, 0.5032], ["N", 0.1467, 0.5384, 0.5852], ["Ga", 0.6937, 0.5694, 0.7912], ["O", 0.0569, 0.2145, 0.6373], ["Ga", 0.0964, 0.2023, 0.4954], ["O", 0.0484, 0.9381, 0.6063], ["Ga", 0.2993, 0.6011, 0.774], ["N", 0.3257, 0.3, 0.395], ["O", 0.8629, 0.1451, 0.719], ["Ga", 0.4774, 0.6535, 0.2906], ["O", 0.8621, 0.118, 0.3287], ["Ga", 0.9823, 0.2704, 0.767], ["N", 0.033, 0.5398, 0.4768], ["N", 0.1894, 0.7983, 0.6371], ["O", 0.9634, 0.3942, 0.8897], ["O", 0.767, 0.6902, 0.4073], ["Ga", 0.0086, 0.0642, 0.6087], ["Ga", 0.3974, 0.0551, 0.3876], ["O", 0.5772, 0.3313, 0.4323], ["O", 0.4145, 0.0627, 0.6347], ["Ga", 0.5263, 0.2521, 0.6], ["N", 0.0573, 0.7919, 0.7734], ["O", 0.2401, 0.072, 0.7975], ["O", 0.8407, 0.9475, 0.8752], ["Ga", 0.8255, 0.1714, 0.4782], ["O", 0.8441, 0.3841, 0.7251], ["Ga", 0.1546, 0.7097, 0.3293], ["O", 0.1171, 0.3357, 0.3067], ["O", 0.4346, 0.7723, 0.3059], ["O", 0.9769, 0.5552, 0.6654], ["O", 0.8595, 0.8618, 0.5201], ["Ga", 0.6783, 0.5848, 0.2924], ["O", 0.9868, 0.833, 0.8846], ["Ga", 0.4378, 0.3481, 0.4513], ["Ga", 0.362, 0.5072, 0.3995], ["O", 0.3454, 0.914, 0.7328], ["Ga", 0.553, 0.3526, 0.7068], ["O", 0.7782, 0.7432, 0.7742], ["O", 0.5794, 0.497, 0.2353], ["O", 0.1761, 0.9877, 0.6973], ["O", 0.6453, 0.4083, 0.7654], ["O", 0.4347, 0.1858, 0.7184], ["O", 0.4488, 0.9596, 0.3542], ["Ga", 0.5522, 0.1744, 0.2891], ["Ga", 0.075, 0.8527, 0.6553], ["Ga", 0.301, 0.1461, 0.6743], ["Ga", 0.281, 0.7727, 0.6893], ["O", 0.9194, 0.2898, 0.5317], ["Ga", 0.6272, 0.7522, 0.7558], ["O", 0.5723, 0.2931, 0.242], ["O", 0.8371, 0.9549, 0.6167], ["O", 0.5782, 0.979, 0.6866], ["O", 0.1767, 0.1165, 0.467], ["O", 0.0384, 0.0854, 0.3657], ["Ga", 0.6962, 0.0458, 0.7374], ["N", 0.7152, 0.0172, 0.5122], ["O", 0.5862, 0.4361, 0.3348], ["Ga", 0.8814, 0.057, 0.3954], ["Ga", 0.7372, 0.5509, 0.5697], ["Ga", 0.7742, 0.7267, 0.4768], ["Ga", 0.2126, 0.1261, 0.2517], ["O", 0.2584, 0.7207, 0.384], ["O", 0.0821, 0.5485, 0.3114], ["Ga", 0.078, 0.6341, 0.6065], ["Ga", 0.027, 0.5038, 0.7235], ["Ga", 0.873, 0.6492, 0.3686], ["Ga", 0.2155, 0.9374, 0.7611], ["O", 0.4519, 0.6949, 0.7398], ["O", 0.2863, 0.0393, 0.2381], ["O", 0.814, 0.582, 0.8372], ["Ga", 0.8159, 0.4087, 0.6558], ["O", 0.2184, 0.7963, 0.467], ["Ga", 0.5514, 0.8335, 0.6537], ["O", 0.8659, 0.1589, 0.814], ["Ga", 0.4501, 0.4452, 0.6139], ["O", 0.0187, 0.4324, 0.7896], ["N", 0.4267, 0.067, 0.4581], ["O", 0.3775, 0.2554, 0.6213], ["O", 0.3799, 0.7375, 0.6456], ["O", 0.3168, 0.2841, 0.2774], ["N", 0.6471, 0.7144, 0.3038], ["Ga", 0.2049, 0.6295, 0.4459], ["O", 0.4406, 0.176, 0.3373], ["O", 0.2817, 0.4469, 0.7527], ["Ga", 0.8675, 0.4759, 0.863], ["Ga", 0.8494, 0.9956, 0.8117], ["Ga", 0.8972, 0.4256, 0.4372], ["Ga", 0.0839, 0.4394, 0.5286], ["Ga", 0.6675, 0.376, 0.3738], ["Ga", 0.0365, 0.916, 0.5351], ["Ga", 0.3856, 0.8979, 0.4801], ["O", 0.9729, 0.9998, 0.7696], ["O", 0.6269, 0.7491, 0.4928], ["O", 0.0071, 0.707, 0.567], ["O", 0.2365, 0.8325, 0.2831], ["Ga", 0.9755, 0.6508, 0.5038], ["O", 0.8246, 0.2697, 0.6278], ["Ga", 0.663, 0.7414, 0.3721], ["O", 0.7702, 0.113, 0.9142], ["O", 0.7506, 0.1033, 0.4133], ["Ga", 0.8415, 0.2342, 0.8686], ["Ga", 0.4536, 0.6193, 0.5035], ["O", 0.6068, 0.889, 0.5903], ["O", 0.45, 0.503, 0.4567], ["Ga", 0.7521, 0.9072, 0.5536], ["O", 0.689, 0.258, 0.3354], ["Ga", 0.4353, 0.5309, 0.7171], ["Ga", 0.0927, 0.4414, 0.3527], ["O", 0.8188, 0.4586, 0.5852], ["Ga", 0.4154, 0.3183, 0.3362], ["Ga", 0.1942, 0.3446, 0.684], ["O", 0.7558, 0.315, 0.8396], ["O", 0.0102, 0.8111, 0.4743], ["O", 0.4158, 0.9161, 0.5482], ["Ga", 0.7961, 0.2084, 0.3593], ["O", 0.7592, 0.2895, 0.4699], ["Ga", 0.5905, 0.018, 0.5571], ["O", 0.1946, 0.6352, 0.7316], ["O", 0.0302, 0.6157, 0.8644], ["O", 0.4978, 0.8819, 0.4397], ["O", 0.7519, 0.8936, 0.4082], ["O", 0.2224, 0.9771, 0.5424], ["Ga", 0.4324, 0.8013, 0.3772], ["Ga", 0.1311, 0.8463, 0.4253], ["O", 0.0538, 0.3641, 0.7027], ["Ga", 0.7181, 0.307, 0.7717], ["Ga", 0.6471, 0.8991, 0.4581], ["O", 0.959, 0.1504, 0.4533], ["O", 0.6207, 0.1409, 0.7535], ["Ga", 0.7904, 0.3032, 0.561], ["H", 0.2448, 0.9537, 0.2541], ["H", 0.4998, 0.5005, 0.2329], ["H", 0.5649, 0.4052, 0.2376], ["H", 0.5362, 0.2436, 0.2122], ["H", 0.1973, 0.3397, 0.7828], ["H", 0.9597, 0.7854, 0.9151], ["H", 0.892, 0.9078, 0.8807], ["H", 0.7892, 0.0466, 0.9055]]}, "structure_after_r2scan": {"lattice_angstrom": [[12.271, 0.0, 0.0], [-6.135, 10.627, 0.0], [0.0, 0.0, 26.824]], "sites_fractional": [["Mo", 0.1161, 0.5854, 0.0647], ["Te", 0.7835, 0.2523, 0.9981], ["Te", 0.7827, 0.2503, 0.1321], ["Mo", 0.2849, 0.9163, 0.0653], ["Te", 0.9487, 0.5823, 0.9966], ["Te", 0.9493, 0.5841, 0.1321], ["Mo", 0.1131, 0.0827, 0.0662], ["Te", 0.783, 0.7512, 0.9957], ["Te", 0.7811, 0.749, 0.1309], ["Mo", 0.285, 0.4164, 0.0662], ["Te", 0.9507, 0.0841, 0.9973], ["Te", 0.9448, 0.0812, 0.1324], ["Mo", 0.4464, 0.7478, 0.0642], ["Te", 0.1189, 0.4172, 0.999], ["Te", 0.1158, 0.4173, 0.1319], ["Mo", 0.4461, 0.2442, 0.0647], ["Te", 0.1177, 0.9184, 0.9991], ["Te", 0.1131, 0.9122, 0.1315], ["Mo", 0.6162, 0.5856, 0.0623], ["Te", 0.2803, 0.248, 0.9989], ["Te", 0.2814, 0.2459, 0.1335], ["Mo", 0.7833, 0.9165, 0.0637], ["Te", 0.4461, 0.5814, 0.9966], ["Te", 0.454, 0.5863, 0.1306], ["Mo", 0.6163, 0.0848, 0.0641], ["Te", 0.2817, 0.7501, 0.9969], ["Te", 0.2829, 0.7492, 0.1328], ["Mo", 0.7863, 0.418, 0.0644], ["Te", 0.4488, 0.0816, 0.9968], ["Te", 0.4515, 0.0816, 0.1324], ["Mo", 0.9466, 0.7473, 0.0638], ["Te", 0.6151, 0.4135, 0.9975], ["Te", 0.6171, 0.418, 0.1276], ["Mo", 0.9485, 0.2487, 0.0647], ["Te", 0.6138, 0.9154, 0.9977], ["Te", 0.6154, 0.9161, 0.1307], ["O", 0.3919, 0.5161, 0.3329], ["Ga", 0.4118, 0.9162, 0.2882], ["O", 0.1813, 0.3793, 0.5084], ["O", 0.8416, 0.6309, 0.306], ["Ga", 0.1506, 0.1355, 0.7676], ["Ga", 0.0302, 0.1739, 0.3055], ["O", 0.945, 0.3591, 0.3877], ["O", 0.6994, 0.9302, 0.7762], ["O", 0.0708, 0.1263, 0.249], ["O", 0.1218, 0.2626, 0.793], ["O", 0.5414, 0.49, 0.6825], ["Ga", 0.2836, 0.4309, 0.2798], ["N", 0.6167, 0.2013, 0.5549], ["Ga", 0.1027, 0.5162, 0.8507], ["N", 0.3382, 0.484, 0.6531], ["Ga", 0.1964, 0.1472, 0.3982], ["O", 0.6433, 0.3287, 0.6586], ["Ga", 0.9342, 0.2447, 0.6608], ["Ga", 0.9982, 0.737, 0.8361], ["Ga", 0.4848, 0.0705, 0.7038], ["Ga", 0.5822, 0.2336, 0.484], ["O", 0.8285, 0.5049, 0.3987], ["O", 0.9206, 0.8049, 0.6842], ["O", 0.3425, 0.6738, 0.4895], ["O", 0.2671, 0.5993, 0.8399], ["Ga", 0.3077, 0.9403, 0.5927], ["Ga", 0.3119, 0.5879, 0.6076], ["O", 0.389, 0.5603, 0.2399], ["O", 0.21, 0.5016, 0.4081], ["O", 0.2218, 0.2241, 0.708], ["O", 0.2286, 0.0103, 0.3923], ["O", 0.5349, 0.0505, 0.257], ["O", 0.0561, 0.0968, 0.5442], ["O", 0.5048, 0.7062, 0.3959], ["O", 0.5564, 0.5871, 0.7777], ["Ga", 0.7949, 0.8066, 0.6468], ["O", 0.0518, 0.7491, 0.3762], ["O", 0.5812, 0.4388, 0.5794], ["Ga", 0.9449, 0.8444, 0.7519], ["O", 0.4386, 0.2746, 0.5092], ["O", 0.7384, 0.6955, 0.5974], ["Ga", 0.3148, 0.1121, 0.4963], ["O", 0.6589, 0.7899, 0.6849], ["O", 0.4406, 0.5811, 0.5693], ["O", 0.8023, 0.6091, 0.504], ["N", 0.1524, 0.5483, 0.5859], ["Ga", 0.6978, 0.5773, 0.792], ["O", 0.0625, 0.2248, 0.6376], ["Ga", 0.1044, 0.2152, 0.4958], ["O", 0.0528, 0.9474, 0.6065], ["Ga", 0.3023, 0.6079, 0.7744], ["N", 0.3335, 0.3135, 0.395], ["O", 0.8667, 0.1548, 0.7187], ["Ga", 0.4849, 0.6694, 0.2915], ["O", 0.8731, 0.1341, 0.3292], ["Ga", 0.9863, 0.2786, 0.7674], ["N", 0.0398, 0.5518, 0.4778], ["N", 0.1943, 0.8074, 0.6377], ["O", 0.9634, 0.3947, 0.8896], ["O", 0.7749, 0.7046, 0.4088], ["Ga", 0.0146, 0.0746, 0.6094], ["Ga", 0.4049, 0.0694, 0.3884], ["O", 0.5837, 0.3427, 0.4324], ["O", 0.414, 0.071, 0.6368], ["Ga", 0.5358, 0.2686, 0.5995], ["N", 0.0599, 0.7968, 0.7732], ["O", 0.2411, 0.0771, 0.7974], ["O", 0.8386, 0.9459, 0.8721], ["Ga", 0.8326, 0.1834, 0.4787], ["O", 0.8478, 0.394, 0.726], ["Ga", 0.1618, 0.7231, 0.3308], ["O", 0.1264, 0.3501, 0.3094], ["O", 0.4426, 0.7877, 0.3078], ["O", 0.9821, 0.5631, 0.6658], ["O", 0.8681, 0.8771, 0.5201], ["Ga", 0.6861, 0.599, 0.2935], ["O", 0.9846, 0.8367, 0.8827], ["Ga", 0.4453, 0.3605, 0.4512], ["Ga", 0.369, 0.5207, 0.4005], ["O", 0.3496, 0.9222, 0.7333], ["Ga", 0.5572, 0.3619, 0.7073], ["O", 0.7822, 0.7502, 0.774], ["O", 0.5947, 0.5158, 0.2344], ["O", 0.1798, 0.996, 0.6975], ["O", 0.6504, 0.4175, 0.7654], ["O", 0.4391, 0.1954, 0.7192], ["O", 0.4562, 0.9733, 0.3561], ["Ga", 0.558, 0.1871, 0.2895], ["Ga", 0.0791, 0.8612, 0.6554], ["Ga", 0.3081, 0.1533, 0.6734], ["Ga", 0.2861, 0.7816, 0.6897], ["O", 0.9263, 0.3011, 0.5324], ["Ga", 0.6314, 0.7606, 0.7563], ["O", 0.5758, 0.3045, 0.2427], ["O", 0.8428, 0.9665, 0.6172], ["O", 0.5818, 0.9885, 0.686], ["O", 0.1846, 0.1301, 0.4671], ["O", 0.0468, 0.0985, 0.3655], ["Ga", 0.7002, 0.0551, 0.7367], ["N", 0.7221, 0.0299, 0.5131], ["O", 0.5925, 0.4497, 0.3352], ["Ga", 0.8905, 0.0718, 0.3952], ["Ga", 0.7469, 0.5653, 0.5704], ["Ga", 0.7825, 0.7406, 0.4778], ["Ga", 0.2286, 0.1606, 0.2383], ["O", 0.2661, 0.7337, 0.3856], ["O", 0.0874, 0.5613, 0.3138], ["Ga", 0.0832, 0.643, 0.6077], ["Ga", 0.0313, 0.5123, 0.7243], ["Ga", 0.8801, 0.662, 0.3704], ["Ga", 0.2179, 0.9428, 0.7612], ["O", 0.4561, 0.7036, 0.7406], ["O", 0.2941, 0.0609, 0.2362], ["O", 0.8175, 0.5864, 0.8373], ["Ga", 0.8203, 0.4175, 0.6566], ["O", 0.2257, 0.8091, 0.4685], ["Ga", 0.5561, 0.8428, 0.6538], ["O", 0.872, 0.1672, 0.8144], ["Ga", 0.456, 0.4556, 0.6141], ["O", 0.0239, 0.4402, 0.7897], ["N", 0.4331, 0.0801, 0.4591], ["O", 0.386, 0.2675, 0.6212], ["O", 0.3849, 0.7461, 0.6461], ["O", 0.3279, 0.3047, 0.2764], ["N", 0.6536, 0.7273, 0.3056], ["Ga", 0.2123, 0.6426, 0.4472], ["O", 0.4482, 0.1901, 0.3382], ["O", 0.2861, 0.4553, 0.7518], ["Ga", 0.8704, 0.4799, 0.8648], ["Ga", 0.8541, 0.0045, 0.8104], ["Ga", 0.903, 0.4379, 0.4381], ["Ga", 0.0898, 0.4513, 0.5288], ["Ga", 0.6738, 0.3888, 0.3738], ["Ga", 0.0444, 0.9319, 0.5352], ["Ga", 0.3925, 0.9121, 0.4813], ["O", 0.9763, 0.008, 0.7673], ["O", 0.6356, 0.7636, 0.4947], ["O", 0.01, 0.7134, 0.5686], ["O", 0.2425, 0.8478, 0.2861], ["Ga", 0.9836, 0.6638, 0.5046], ["O", 0.8296, 0.2796, 0.6281], ["Ga", 0.6705, 0.7554, 0.3735], ["O", 0.7525, 0.1005, 0.9094], ["O", 0.7588, 0.1174, 0.4137], ["Ga", 0.8373, 0.2339, 0.8701], ["Ga", 0.4615, 0.6322, 0.504], ["O", 0.612, 0.8991, 0.5906], ["O", 0.4578, 0.5157, 0.4574], ["Ga", 0.7561, 0.9162, 0.5537], ["O", 0.6958, 0.2709, 0.3361], ["Ga", 0.4405, 0.5409, 0.717], ["Ga", 0.0993, 0.4534, 0.3544], ["O", 0.8231, 0.4683, 0.586], ["Ga", 0.4212, 0.3304, 0.3352], ["Ga", 0.2003, 0.3545, 0.6846], ["O", 0.7574, 0.3201, 0.8403], ["O", 0.0191, 0.8249, 0.4759], ["O", 0.4221, 0.9293, 0.5494], ["Ga", 0.8036, 0.2215, 0.3592], ["O", 0.766, 0.3023, 0.4717], ["Ga", 0.5968, 0.0296, 0.5578], ["O", 0.1995, 0.6436, 0.7316], ["O", 0.0335, 0.6194, 0.8639], ["O", 0.5047, 0.8952, 0.4416], ["O", 0.7604, 0.9084, 0.409], ["O", 0.2294, 0.9909, 0.5434], ["Ga", 0.4402, 0.8155, 0.3785], ["Ga", 0.1395, 0.8595, 0.4266], ["O", 0.0586, 0.3734, 0.7026], ["Ga", 0.7219, 0.3156, 0.7728], ["Ga", 0.6549, 0.9134, 0.4585], ["O", 0.9666, 0.1628, 0.4539], ["O", 0.6253, 0.1501, 0.7533], ["Ga", 0.7965, 0.3142, 0.5613], ["H", 0.2444, 0.9774, 0.2517], ["H", 0.5154, 0.5185, 0.2312], ["H", 0.5775, 0.4239, 0.236], ["H", 0.5533, 0.2587, 0.2116], ["H", 0.2011, 0.3454, 0.7831], ["H", 0.9435, 0.7878, 0.912], ["H", 0.8933, 0.9098, 0.8779], ["H", 0.7762, 0.037, 0.9014]]}, "definitions": "The barrier for holes is the channel's valence edge less the insulator's, and that for electrons is the insulator's conduction edge less the channel's. By our own rule, the glass's valence edge passes over one filled level for every 20 anions, which in oxides usually puts it 0.2 to 0.7 eV under the highest, and with nitrogen can put it further. Its conduction edge passes over up to as many empty levels that are spread over fewer than ten atoms.", "run_times": ["r²SCAN and HSE06 on the channel in our DFT code, 2 runs (3 to 12 atoms): 17 to 235 s each on 16 vCPUs (AMD EPYC, Intel Xeon).", "melt, quench and vibrations of the glass with PET-MAD, 6 runs (124 atoms): 2,705 to 3,780 s each on 4 vCPUs (AMD EPYC).", "r²SCAN relaxation of the glass in our DFT code, 6 runs (124 atoms): 162 to 2,187 s each on 16 vCPUs (AMD EPYC, Intel Xeon).", "levels of the glass in our DFT code, once with HSE06 and twice with dielectric-dependent PBE0, 6 runs (124 atoms): 413 to 1,172 s each on 16 vCPUs (AMD EPYC, Intel Xeon).", "melt and quench of the film with PET-MAD, 16 runs (182 atoms): 3,112 to 6,368 s each on 4 vCPUs (AMD EPYC).", "relaxation of the sheet on the film with PET-MAD and D3, 16 runs (218 atoms): 325 to 1,156 s each on 4 vCPUs (AMD EPYC, Intel Xeon).", "r²SCAN+rVV10 relaxation of the stack in our DFT code, 16 runs (218 atoms): 138 to 274 s each on 16 vCPUs (AMD EPYC, Intel Xeon)."]}